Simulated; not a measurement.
{"formula": "Ca2MgZn9", "space_group": "R-3m", "property": "plasma frequency and Fermi velocity", "method": {"name": "r²SCAN", "program": "The DFT code and BoltzTraP2 26.3.1", "known_error": "In our tests on 28 metals, its plasma frequencies missed the measured ones by 13% in the median and were mostly too high, most of all in the magnets Fe and FeSn, at 1.7 and 2.6 times the measured."}, "notes": ["BoltzTraP2 interpolated the bands from 2128 irreducible k-points. The sums over the Fermi surface are at 300 K, without spin–orbit coupling. The plasma frequency is Drude's, unscreened. All electrons are taken to have one mean free path λ, which isn't calculated. Correlations that make electrons heavier are left out."], "values": {"plasma_frequency_eV": 5.9, "rms_fermi_velocity_1e5_m_per_s": 8.26, "resistivity_times_mean_free_path_1e-16_ohm_m2": 12.6, "lowest_plasma_frequency_eV": 5.71, "highest_plasma_frequency_eV": 6.25, "resistivity_times_mean_free_path_along_best_axis_1e-16_ohm_m2": 11.3, "resistivity_times_mean_free_path_along_worst_axis_1e-16_ohm_m2": 13.4}, "structure": {"cell": {"a": 5.357, "c": 25.67}, "sites": [["Ca", "6c", 0, 0, 0.1418], ["Mg", "3a", 0, 0, 0], ["Zn", "3b", 0, 0, 0.5], ["Zn", "6c", 0, 0, 0.3342], ["Zn", "18h", 0.165, 0.835, 0.2519]], "relaxed_in": "r²SCAN", "starting_structure": "a calculated one from the Alexandria database"}, "ground_state": {"method": "r²SCAN", "program": "dft", "energy_above_hull_meV_per_atom": 104, "magnetic_order": "none"}, "notes_on_the_results": {"notes": ["The plasma frequency is 5.71 eV in the ab plane and 6.25 along c, with a root mean square of 5.90. On their own k-mesh, these sums have 0.35 states per eV and atom at the Fermi level.", "The resistivity times λ is 13.4 × 10⁻¹⁶ Ω m² in the ab plane and 11.3 along c, with a harmonic mean of 12.6."]}, "run_times": {"this_property": ["r²SCAN single point with band energies (12 atoms, 242 k-points, bands at 48 k-points): 39 s on 4 vCPUs (Intel Xeon).", "r²SCAN single point with band energies, 8 runs (12 atoms, 242 k-points): from 9 s (bands at 132 k-points) to 1.7 min (bands at 2,128 k-points) on 16 vCPUs, summing to 5.3 min.", "BoltzTraP2, band interpolation and Boltzmann transport, 5 runs (12 atoms, 7 bands): from 8 s (48 irreducible k-points) to 44 s (2,128 irreducible k-points) on 4 vCPUs (Intel Xeon), summing to 1.9 min.", "Together these used 95 vCPU-minutes."]}}